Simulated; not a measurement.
{"formula": "Ca2HgO2Cl2", "space_group": "C2/m", "property": "elastic stiffness", "method": {"name": "r²SCAN, from the stresses under strains of about 1% with the atoms relaxed, at 0 K", "program": "dft", "known_error": "In our tests of r²SCAN on semiconductors and insulators without moments, the bulk modulus was typically 6% from the measured one (167 crystals), and the shear modulus 4%, mostly too high (57)."}, "notes": ["The constants are the independent ones, in Voigt's notation, with x along a and y in the plane of a and b.", "The first three moduli are a polycrystal's, as Hill's means of Reuss's and Voigt's bounds, and they give the sound speeds and the Debye temperature. The hydrostatic bulk modulus is a single crystal's, in the limit of zero pressure. The minimum conductivity is Cahill's estimate of what vibrations alone would carry in the same solid fully disordered, at high temperature, and isn't the crystal's.", "An elastically stable crystal can still have unstable vibrations.", "The values leave out spin–orbit coupling.", "The remaining notes are on the crystal's structure and ground state.", "The gap in r²SCAN is typically 20 to 30% too narrow, by our tests."], "caution": "Some of these results are doubtful; see the notes after them.", "structure": {"cell": {"a": 12.668, "b": 3.777, "c": 6.739, "beta": 115.73}, "sites": [["Ca", "4i", 0.2344, 0, 0.771], ["Hg", "2a", 0, 0, 0], ["O", "4i", 0.1657, 0, 0.0345], ["Cl", "4i", 0.3842, 0, 0.5602]], "relaxed_in": "r²SCAN", "starting_structure": "a calculated one, made by putting other elements into a structure from the Materials Project or the Crystallography Open Database and relaxing it with the learned potential PET-OMat"}, "values": {"bulk_modulus_GPa": 49.0, "shear_modulus_GPa": 19.7, "young_modulus_GPa": 52.2, "poisson_ratio": 0.32, "elastically_stable": true, "elastic_constants_GPa": {"C11": 123, "C12": 25.5, "C13": 35.6, "C22": 82.2, "C23": 32.5, "C33": 76.6, "C44": 29.4, "C55": 14.1, "C66": 9.9, "C15": -17.4, "C25": -1.2, "C35": -8.4, "C46": -4.7}, "density_g_per_cm3": 4.39, "hydrostatic_bulk_modulus_GPa": 45.9, "bulk_modulus_bounds_GPa": [45.9, 52.1], "shear_modulus_bounds_GPa": [16.2, 23.2], "universal_anisotropy_index": 2.3, "bulk_over_shear_modulus": 2.48, "young_moduli_along_x_y_z_GPa": [90.0, 66.2, 56.6], "linear_compressibilities_along_x_y_z_per_TPa": [6.03, 7.04, 8.72], "longitudinal_sound_speed_km_per_s": 4.14, "transverse_sound_speed_km_per_s": 2.12, "mean_sound_speed_km_per_s": 2.38, "debye_temperature_K": 257, "minimum_lattice_thermal_conductivity_W_per_m_K": 0.62}, "ground_state": {"method": "r²SCAN", "program": "dft", "energy_above_hull_meV_per_atom": 0, "magnetic_order": "none"}, "notes_on_the_results": {"notes": ["The crystal is so anisotropic that its polycrystal's shear modulus, and what follows from that, is only a rough guide."]}, "run_times": {"this_property": ["r²SCAN relaxation in a fixed cell for the elastic constants, 5 runs (7 atoms, 135 k-points): from 14 s (2 steps) to 27 s (5 steps) on 4 vCPUs (Intel Xeon), summing to 1.9 min.", "r²SCAN relaxation in a fixed cell for the elastic constants, 4 runs (7 atoms, 135 k-points, 4 steps): 11 to 14 s each on 16 vCPUs (Intel Xeon), summing to 51 s.", "Together these used 21 vCPU-minutes."]}}